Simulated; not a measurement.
{"material": "TiN on GaAs(001)", "family": "semiconductors under one contact", "design": {"semiconductor": "GaAs", "face": "(001)", "contact": "TiN"}, "name": "TiN on GaAs(001)", "semiconductor": "GaAs", "semiconductor_face": "(001)", "contact": "TiN", "contact_structure": "rock salt", "contact_space_group": "Fm-3m", "spin": "none, so any magnetic order is left out", "terminating_element": null, "segregated_element": null, "method": "Periodic cells of alternating semiconductor and contact, each with two interfaces and its own orientation of the contact, which takes the strain. The learned potential PET-MAD chose each cell's endings and arrangement. Our DFT code then relaxed all but the semiconductor's middle in r²SCAN (PAW, 480 eV). A barrier joins r²SCAN's Fermi level to the bulk's HSE06 band edges through the electrostatic potential in that middle, with spin–orbit coupling in the valence edge. It and the interface energy are means of the cell's two interfaces. The interface energy is against the bulk semiconductor and the strained contact, whose strain energy is the learned potential's, at the chemical potentials given, and against the pure element for any added atoms. A relaxation has settled once its forces are under 0.12 eV/Å and the next step promises under 0.03 eV, or once they are under 0.35 eV/Å and two steps have gained under 0.03 eV.", "check_against_measurements": {"summary": "The calculated electron barriers were compared with 84 published values, for cleanly laid metals and a few silicides on 16 semiconductors, and their difference between two semiconductors under one contact was 0.42 eV off (root mean square), or 0.38 eV without two partly finished cases. Diamond, SiC, GaN and ZnO were then set aside, as their barriers had been 0.6 to 1.2 eV off in separate checks of changing the contact, and on the other eleven it was 0.30 eV off, against 0.58 eV for predicting none, with barriers that were 0.16 eV too low on average, and nearly 0.4 eV on ZnS, ZnTe and CdTe. The difference between two contacts on one III–V crystal was worse than predicting none, and so was that between two nitrides or other such compounds on Si or Ge. On Ge, counting a later comparison, six of the seven contacts that were calculated under 0.35 eV measure 0.49 to 0.60. The ordered alloys, InAs, GaSb, AlSb, AlP, BP, BAs, BeTe, CdSe, the polar faces of CdS, compound contacts on any of these but Si and Ge, hole barriers, interface energies and the effect of changing the face are unchecked.", "properties": {"electron barrier": {"bar": "missed, with an error in a change of 0.42 eV, against a bar of 0.40 and 1.50 for predicting no change, once two partly finished cases are counted", "least_change_taken_as_resolved": "0.45 eV"}}, "failed": {"a barrier's change between two contacts on one III–V crystal": "an error in a change of 0.22 eV, against a bar of 0.40 and 0.17 for predicting no change", "a barrier's change between two nitrides or other such compounds on Si or Ge": "an error in a change of 0.36 eV, against a bar of 0.40 and 0.26 for predicting no change"}}, "notes": ["with one cell, the barrier is that of the arrangement found, and another search could give a different one", "arsenic's chemical potential is against its layers as r²SCAN relaxed them, which lie much further apart than in grey arsenic", "every interface is clean and at 0 K; the search lets the outer 3 to 4 Å of each crystal mix, which for a reactive metal can take up most or all of the contact, as that may be only 11 Å thick", "the search is short and can miss the lowest arrangement, and the barriers have no image lowering or band bending", "the k-mesh is shifted to leave out the zone's centre, so states at a band's very edge aren't sampled; a negative barrier means that the Fermi level lies in the band, and its size is rough", "VASP supplied the band edges' small steps from the k-mesh to the true extrema, and the spin–orbit shift"], "caution": "Some of these results are doubtful; see the notes after them.", "electron_barrier_eV": 0.95, "hole_barrier_eV": 0.27, "hse06_band_gap_eV": 1.23, "interface_energy_J_per_m2": 1.59, "values_are": "means over the cells", "cells_without_a_result": 0, "barrier_standard_error_eV": 0.14, "barrier_standard_error_is": "from the 0.14 eV by which such a contact's cells usually scatter", "chemical_potentials_against_the_elements_eV": {"Ga": -0.45, "As": -0.45, "Ti": -1.95, "N": -1.95}, "cells": [{"contact_face": "(100)", "contact_strains_percent": [-0.1, -0.1], "area_angstrom2": 80.4, "formula": "As45Ga40N63Ti63", "electron_barrier_eV": 0.95, "hole_barrier_eV": 0.27, "interface_energy_J_per_m2": 1.59, "k_mesh": [4, 4, 1], "largest_force_eV_per_angstrom": 0.053, "relaxation_settled": true, "thickest_mixed_layer_angstrom": 0.0, "contact_atoms": 126, "contact_atoms_over_3.6_angstrom_from_the_semiconductors": 96, "structure_from_the_learned_potential": {"lattice_angstrom": [[4.01, 8.019, 0.0], [-8.019, 4.01, 0.0], [0.676, -0.661, 40.665]], "species": ["N", "N", "N", "N", "N", "N", "N", "N", "N", "Ti", "Ti", "Ti", "Ti", "Ti", "Ti", "Ti", "Ti", "Ti", "Ti", "Ti", "Ti", "N", "N", "Ti", "Ti", "Ti", "Ti", "N", "N", "N", "N", "Ti", "N", "N", "Ti", "N", "As", "As", "As", "As", "As", "Ga", "Ga", "Ga", "Ga", "Ga", "As", "As", "As", "As", "As", "Ga", "Ga", "Ga", "Ga", "Ga", "As", "As", "As", "As", "As", "Ga", "Ga", "Ga", "Ga", "Ga", "As", "As", "As", "As", "As", "Ga", "Ga", "Ga", "Ga", "Ga", "As", "As", "As", "As", "As", "Ga", "Ga", "Ga", "Ga", "Ga", "As", "As", "As", "As", "As", "Ga", "Ga", "Ga", "Ga", "Ga", "As", "As", "As", "As", "As", "Ga", "Ga", "Ga", "Ga", "Ga", "As", "As", "As", "As", "As", "Ga", "Ga", "Ga", "Ga", "Ga", "As", "As", "As", "As", "As", "N", "Ti", "N", "N", "N", "N", "Ti", "N", "N", "Ti", "Ti", "Ti", "Ti", "N", "N", "Ti", "Ti", "Ti", "Ti", "Ti", "Ti", "Ti", "Ti", "Ti", "Ti", "Ti", "Ti", "N", "N", "N", "N", "N", "N", "N", "N", "N", "N", "N", "N", "N", "N", "N", "N", "N", "N", "Ti", "Ti", "Ti", "Ti", "Ti", "Ti", "Ti", "Ti", "Ti", "N", "N", "N", "N", "N", "N", "N", "N", "N", "Ti", "Ti", "Ti", "Ti", "Ti", "Ti", "Ti", "Ti", "Ti", "N", "N", "N", "N", "N", "N", "N", "N", "N", "Ti", "Ti", "Ti", "Ti", "Ti", "Ti", "Ti", "Ti", "Ti"], "cartesian_positions_angstrom": [[-1.997, 3.33, -16.074], [2.006, 4.67, -16.074], [-2.0, 10.015, -16.064], [3.359, 7.335, -16.053], [0.659, 8.686, -16.053], [0.658, 1.992, -16.052], [-0.649, 6.009, -16.051], [-3.345, 7.331, -16.05], [-4.665, 4.679, -16.05], [-4.014, 2.679, -16.098], [-4.0, 9.336, -16.099], [-5.355, 6.657, -16.1], [-2.659, 5.357, -16.099], [0.003, 4.003, -16.096], [1.343, 6.7, -16.091], [-1.338, 1.304, -16.091], [-6.674, 4.018, -16.084], [-1.34, 7.995, -16.084], [-2.001, 3.343, -14.086], [2.009, 4.658, -14.086], [-2.001, 10.015, -14.061], [-5.406, 6.691, -14.003], [-2.605, 5.323, -14.004], [0.654, 8.715, -13.967], [3.363, 7.306, -13.967], [0.638, 1.986, -13.952], [-0.63, 6.017, -13.951], [-1.372, 1.317, -13.973], [1.381, 6.687, -13.974], [-4.006, 9.3, -13.966], [-4.005, 2.713, -13.966], [-3.359, 7.322, -13.933], [-6.644, 4.004, -13.961], [-1.366, 8.011, -13.96], [-4.652, 4.689, -13.936], [0.004, 4.002, -13.915], [-4.012, 6.011, -11.514], [-4.053, 10.98, -11.31], [0.054, 9.061, -11.307], [-0.079, 6.556, -11.222], [0.085, 1.454, -11.22], [-2.001, 10.024, -10.013], [-2.13, 6.016, -9.967], [-5.89, 6.004, -9.961], [2.0, 6.213, -9.895], [-1.996, 1.8, -9.892], [-1.997, 3.946, -8.625], [2.0, 4.067, -8.626], [-2.13, 8.034, -8.524], [-5.886, 3.99, -8.517], [2.008, 8.016, -8.288], [0.002, 4.009, -7.182], [-4.081, 8.041, -7.094], [-3.934, 3.985, -7.092], [-0.101, 8.027, -7.058], [-7.916, 3.998, -7.055], [-4.013, 2.007, -5.647], [-4.008, 6.013, -5.686], [-4.006, 10.016, -5.646], [0.027, 2.027, -5.688], [-0.026, 5.988, -5.689], [2.005, 6.015, -4.253], [-2.005, 2.005, -4.253], [-2.005, 6.015, -4.253], [-2.005, 10.024, -4.253], [-6.015, 6.015, -4.253], [2.005, 8.019, -2.835], [-2.005, 4.01, -2.835], [-2.005, 8.019, -2.835], [-6.015, 4.01, -2.835], [2.005, 4.01, -2.835], [-4.01, 8.019, -1.418], [4.01, 8.019, -1.418], [0.0, 4.01, -1.418], [0.0, 8.019, -1.418], [-4.01, 4.01, -1.418], [-4.01, 10.024, 0.0], [0.0, 2.005, 0.0], [0.0, 6.015, 0.0], [-4.01, 2.005, 0.0], [-4.01, 6.015, 0.0], [-2.005, 6.015, 1.418], [-2.005, 10.024, 1.418], [-6.015, 6.015, 1.418], [2.005, 6.015, 1.418], [-2.005, 2.005, 1.418], [-2.005, 8.019, 2.835], [-6.015, 4.01, 2.835], [2.005, 4.01, 2.835], [2.005, 8.019, 2.835], [-2.005, 4.01, 2.835], [0.0, 4.01, 4.253], [0.0, 8.019, 4.253], [-4.01, 4.01, 4.253], [-4.01, 8.019, 4.253], [0.0, 0.0, 4.253], [0.024, 5.987, 5.689], [-4.005, 2.008, 5.646], [-4.017, 6.01, 5.646], [-4.036, 10.05, 5.689], [-0.0, 2.005, 5.686], [-1.997, 10.129, 7.056], [-2.017, 5.915, 7.055], [-5.992, 6.092, 7.094], [-2.029, 1.932, 7.093], [2.003, 6.015, 7.184], [-2.01, 8.02, 8.284], [-6.001, 4.139, 8.519], [-2.027, 3.884, 8.518], [1.94, 8.013, 8.626], [-5.957, 8.026, 8.63], [-0.209, 8.011, 9.893], [-3.806, 8.028, 9.898], [-0.014, 3.885, 9.962], [0.002, 0.127, 9.962], [-4.014, 4.009, 10.014], [-0.548, 5.931, 11.222], [-3.464, 10.111, 11.222], [-3.05, 6.064, 11.312], [-0.958, 9.975, 11.313], [-0.007, 2.007, 11.512], [2.012, 6.013, 13.919], [-1.308, 2.649, 13.936], [-1.996, 4.642, 13.964], [-6.008, 3.374, 13.965], [-4.719, 6.013, 13.969], [-3.286, 2.003, 13.97], [-6.696, 5.368, 13.944], [-0.671, 7.39, 13.977], [-3.322, 8.647, 13.977], [-3.992, 10.656, 13.956], [-0.004, 5.38, 13.957], [-2.704, 6.662, 13.973], [-1.291, 9.373, 13.975], [0.691, 3.403, 14.007], [-0.675, 0.604, 14.008], [-4.002, 4.008, 14.066], [1.355, 8.016, 14.092], [-5.349, 8.018, 14.093], [-1.983, 4.67, 16.089], [-6.024, 3.346, 16.09], [-0.687, 7.354, 16.096], [-3.309, 8.681, 16.096], [2.012, 6.012, 16.1], [0.657, 3.351, 16.106], [-0.644, 0.655, 16.106], [-3.32, 2.01, 16.103], [-4.684, 6.006, 16.103], [-1.318, 2.662, 16.053], [-6.685, 5.352, 16.055], [0.004, 5.358, 16.056], [-3.997, 10.675, 16.056], [-2.672, 6.666, 16.058], [-1.32, 9.367, 16.059], [-4.001, 4.006, 16.068], [1.342, 8.013, 16.078], [-5.336, 8.02, 16.078], [-0.66, 7.35, 18.226], [2.014, 6.012, 18.227], [-3.331, 8.684, 18.226], [-1.996, 4.674, 18.223], [0.677, 3.34, 18.229], [-4.671, 6.012, 18.228], [-3.331, 2.002, 18.228], [-0.659, 0.664, 18.229], [-6.006, 3.339, 18.224], [-1.326, 2.672, 18.19], [-6.678, 5.344, 18.19], [-4.002, 4.009, 18.178], [1.344, 8.017, 18.182], [-3.999, 10.689, 18.184], [-1.33, 9.356, 18.183], [0.005, 5.348, 18.183], [-5.338, 8.02, 18.182], [-2.664, 6.681, 18.183], [0.011, 5.344, 20.334], [-5.336, 8.017, 20.335], [-2.663, 6.68, 20.333], [-1.326, 2.67, 20.336], [-6.673, 5.344, 20.336], [-3.999, 4.007, 20.332], [1.346, 8.017, 20.335], [-3.999, 10.689, 20.335], [-1.326, 9.354, 20.337], [-0.659, 0.666, 20.337], [-6.006, 3.341, 20.336], [-3.332, 2.005, 20.336], [2.014, 6.015, 20.337], [-3.331, 8.686, 20.335], [-0.66, 7.35, 20.337], [0.677, 3.341, 20.336], [-4.67, 6.013, 20.337], [-1.995, 4.677, 20.335], [0.68, 3.339, 22.444], [-4.669, 6.012, 22.442], [-1.992, 4.676, 22.442], [-0.659, 0.664, 22.445], [-6.002, 3.339, 22.446], [-3.33, 2.004, 22.442], [2.018, 6.014, 22.444], [-3.33, 8.684, 22.442], [-0.658, 7.349, 22.447], [-3.998, 10.693, 22.49], [-1.327, 9.356, 22.494], [1.345, 8.018, 22.49], [-5.338, 8.02, 22.491], [-2.663, 6.68, 22.482], [0.012, 5.349, 22.489], [-6.676, 5.343, 22.489], [-4.0, 4.012, 22.482], [-1.325, 2.672, 22.491]]}, "structure_relaxed_in_r2scan": {"lattice_angstrom": [[4.01, 8.019, 0.0], [-8.019, 4.01, 0.0], [0.674, -0.663, 40.587]], "species": ["N", "N", "N", "N", "N", "N", "N", "N", "N", "Ti", "Ti", "Ti", "Ti", "Ti", "Ti", "Ti", "Ti", "Ti", "Ti", "Ti", "Ti", "N", "N", "Ti", "Ti", "Ti", "Ti", "N", "N", "N", "N", "Ti", "N", "N", "Ti", "N", "As", "As", "As", "As", "As", "Ga", "Ga", "Ga", "Ga", "Ga", "As", "As", "As", "As", "As", "Ga", "Ga", "Ga", "Ga", "Ga", "As", "As", "As", "As", "As", "Ga", "Ga", "Ga", "Ga", "Ga", "As", "As", "As", "As", "As", "Ga", "Ga", "Ga", "Ga", "Ga", "As", "As", "As", "As", "As", "Ga", "Ga", "Ga", "Ga", "Ga", "As", "As", "As", "As", "As", "Ga", "Ga", "Ga", "Ga", "Ga", "As", "As", "As", "As", "As", "Ga", "Ga", "Ga", "Ga", "Ga", "As", "As", "As", "As", "As", "Ga", "Ga", "Ga", "Ga", "Ga", "As", "As", "As", "As", "As", "N", "Ti", "N", "N", "N", "N", "Ti", "N", "N", "Ti", "Ti", "Ti", "Ti", "N", "N", "Ti", "Ti", "Ti", "Ti", "Ti", "Ti", "Ti", "Ti", "Ti", "Ti", "Ti", "Ti", "N", "N", "N", "N", "N", "N", "N", "N", "N", "N", "N", "N", "N", "N", "N", "N", "N", "N", "Ti", "Ti", "Ti", "Ti", "Ti", "Ti", "Ti", "Ti", "Ti", "N", "N", "N", "N", "N", "N", "N", "N", "N", "Ti", "Ti", "Ti", "Ti", "Ti", "Ti", "Ti", "Ti", "Ti", "N", "N", "N", "N", "N", "N", "N", "N", "N", "Ti", "Ti", "Ti", "Ti", "Ti", "Ti", "Ti", "Ti", "Ti"], "cartesian_positions_angstrom": [[-2.0, 3.338, -16.031], [2.007, 4.669, -16.029], [-2.003, 10.018, -16.015], [3.355, 7.33, -16.025], [0.662, 8.697, -16.022], [0.655, 2.002, -16.028], [-0.654, 6.004, -16.027], [-3.346, 7.345, -16.013], [-4.667, 4.67, -16.009], [-4.015, 2.678, -16.073], [-3.999, 9.338, -16.068], [-5.35, 6.64, -16.075], [-2.664, 5.378, -16.07], [0.002, 4.003, -16.063], [1.333, 6.713, -16.076], [-1.326, 1.293, -16.069], [-6.685, 4.038, -16.063], [-1.332, 7.976, -16.062], [-1.995, 3.355, -14.048], [2.001, 4.651, -14.052], [-2.002, 10.017, -14.007], [-5.404, 6.688, -13.999], [-2.61, 5.329, -13.998], [0.667, 8.731, -13.931], [3.35, 7.293, -13.929], [0.634, 1.971, -13.906], [-0.633, 6.034, -13.908], [-1.371, 1.326, -13.972], [1.378, 6.679, -13.973], [-4.012, 9.302, -13.96], [-4.001, 2.715, -13.96], [-3.357, 7.333, -13.898], [-6.651, 4.005, -13.956], [-1.368, 8.009, -13.955], [-4.656, 4.682, -13.903], [0.002, 4.003, -13.9], [-4.009, 6.011, -11.5], [-4.047, 10.954, -11.3], [0.038, 9.088, -11.303], [-0.092, 6.586, -11.221], [0.093, 1.428, -11.221], [-2.005, 10.021, -10.009], [-2.128, 6.025, -9.954], [-5.891, 5.999, -9.955], [1.994, 6.206, -9.904], [-1.993, 1.81, -9.904], [-1.995, 3.95, -8.615], [1.996, 4.066, -8.616], [-2.13, 8.038, -8.509], [-5.889, 3.987, -8.509], [2.005, 8.018, -8.297], [0.0, 4.008, -7.171], [-4.087, 8.042, -7.088], [-3.931, 3.984, -7.088], [-0.097, 8.025, -7.062], [-7.921, 4.001, -7.062], [-4.012, 2.005, -5.649], [-4.01, 6.014, -5.686], [-4.007, 10.022, -5.65], [0.023, 2.027, -5.689], [-0.022, 5.99, -5.689], [2.005, 6.015, -4.253], [-2.005, 2.005, -4.253], [-2.005, 6.015, -4.253], [-2.005, 10.024, -4.253], [-6.015, 6.015, -4.253], [2.005, 8.019, -2.835], [-2.005, 4.01, -2.835], [-2.005, 8.019, -2.835], [-6.015, 4.01, -2.835], [2.005, 4.01, -2.835], [-4.01, 8.019, -1.418], [4.01, 8.019, -1.418], [0.0, 4.01, -1.418], [0.0, 8.019, -1.418], [-4.01, 4.01, -1.418], [-4.01, 10.024, 0.0], [0.0, 2.005, 0.0], [0.0, 6.015, 0.0], [-4.01, 2.005, 0.0], [-4.01, 6.015, 0.0], [-2.005, 6.015, 1.418], [-2.005, 10.024, 1.418], [-6.015, 6.015, 1.418], [2.005, 6.015, 1.418], [-2.005, 2.005, 1.418], [-2.005, 8.019, 2.835], [-6.015, 4.01, 2.835], [2.005, 4.01, 2.835], [2.005, 8.019, 2.835], [-2.005, 4.01, 2.835], [0.0, 4.01, 4.253], [0.0, 8.019, 4.253], [-4.01, 4.01, 4.253], [-4.01, 8.019, 4.253], [0.0, 0.0, 4.253], [0.025, 5.992, 5.692], [-4.008, 2.007, 5.652], [-4.01, 6.012, 5.652], [-4.032, 10.047, 5.692], [0.001, 2.005, 5.689], [-1.997, 10.121, 7.067], [-2.011, 5.917, 7.067], [-5.989, 6.092, 7.094], [-2.028, 1.928, 7.094], [2.006, 6.015, 7.177], [-2.003, 8.019, 8.306], [-5.993, 4.134, 8.518], [-2.023, 3.885, 8.517], [1.95, 8.01, 8.624], [-5.955, 8.029, 8.624], [-0.191, 8.008, 9.915], [-3.814, 8.03, 9.916], [-0.011, 3.886, 9.967], [0.016, 0.123, 9.968], [-4.007, 4.01, 10.02], [-0.569, 5.922, 11.236], [-3.433, 10.116, 11.236], [-3.073, 6.051, 11.317], [-0.93, 9.986, 11.318], [0.006, 2.005, 11.517], [2.013, 6.015, 13.926], [-1.317, 2.652, 13.925], [-1.996, 4.648, 13.977], [-6.011, 3.372, 13.978], [-4.717, 6.019, 13.983], [-3.286, 1.996, 13.983], [-6.689, 5.362, 13.923], [-0.664, 7.386, 13.996], [-3.331, 8.649, 13.995], [-3.977, 10.657, 13.928], [-0.022, 5.381, 13.928], [-2.718, 6.674, 13.95], [-1.279, 9.36, 13.952], [0.687, 3.4, 14.023], [-0.671, 0.606, 14.02], [-4.002, 4.011, 14.03], [1.366, 8.011, 14.073], [-5.36, 8.023, 14.076], [-1.963, 4.681, 16.086], [-6.044, 3.337, 16.085], [-0.698, 7.342, 16.093], [-3.297, 8.693, 16.098], [2.012, 6.013, 16.09], [0.639, 3.347, 16.101], [-0.623, 0.659, 16.094], [-3.322, 2.012, 16.097], [-4.681, 6.003, 16.091], [-1.33, 2.664, 16.034], [-6.674, 5.352, 16.036], [0.011, 5.36, 16.05], [-4.006, 10.678, 16.051], [-2.68, 6.671, 16.05], [-1.313, 9.364, 16.045], [-4.003, 4.01, 16.04], [1.347, 8.017, 16.055], [-5.341, 8.017, 16.053], [-0.659, 7.354, 18.198], [2.012, 6.014, 18.198], [-3.333, 8.684, 18.198], [-2.0, 4.676, 18.193], [0.677, 3.342, 18.197], [-4.674, 6.013, 18.197], [-3.33, 2.001, 18.199], [-0.66, 0.666, 18.196], [-6.005, 3.342, 18.194], [-1.323, 2.674, 18.198], [-6.68, 5.344, 18.207], [-4.002, 4.008, 18.183], [1.349, 8.012, 18.186], [-3.995, 10.687, 18.202], [-1.33, 9.36, 18.189], [-0.001, 5.351, 18.202], [-5.339, 8.024, 18.18], [-2.664, 6.676, 18.199], [0.005, 5.346, 20.306], [-5.337, 8.019, 20.306], [-2.66, 6.681, 20.305], [-1.327, 2.672, 20.313], [-6.675, 5.342, 20.307], [-4.002, 4.01, 20.299], [1.345, 8.015, 20.3], [-4.001, 10.695, 20.306], [-1.331, 9.354, 20.311], [-0.672, 0.672, 20.305], [-5.993, 3.334, 20.306], [-3.334, 2.006, 20.306], [2.018, 6.006, 20.31], [-3.337, 8.681, 20.304], [-0.657, 7.364, 20.308], [0.684, 3.343, 20.301], [-4.673, 6.019, 20.309], [-2.004, 4.666, 20.305], [0.675, 3.341, 22.415], [-4.671, 6.013, 22.415], [-1.995, 4.677, 22.415], [-0.662, 0.667, 22.415], [-6.004, 3.336, 22.418], [-3.333, 2.008, 22.412], [2.016, 6.012, 22.413], [-3.334, 8.684, 22.412], [-0.662, 7.351, 22.418], [-3.996, 10.695, 22.414], [-1.328, 9.351, 22.431], [1.34, 8.018, 22.423], [-5.344, 8.014, 22.432], [-2.664, 6.678, 22.404], [0.013, 5.352, 22.41], [-6.682, 5.339, 22.408], [-4.002, 4.016, 22.414], [-1.322, 2.672, 22.424]]}}], "notes_on_the_results": {"notes": ["in cell 1 the two interfaces together are rich in the semiconductor's anions, as the search could choose among a face's endings and add atoms; a real contact with fewer to draw on could have another barrier", "the chemical potentials given are in the middle of the range that the two crystals allow; the search could add or remove atoms at those, as if from a reservoir, and the interface energy includes what that gained; had the two crystals been their only source, with pure elements left over, the same cells would give about 1.8 J/m², or less if those elements reacted in turn", "the calculated gap is 0.2 to 0.4 eV narrower than the measured one"]}, "run_times": ["structure search with the learned potential PET-MAD, 6 runs (115 to 232 atoms): 550 to 1,321 s each on 16 vCPUs (AMD EPYC).", "r²SCAN relaxation in our DFT code (211 atoms): 344 s on 16 vCPUs (AMD EPYC).", "r²SCAN single point in our DFT code (211 atoms): 996 s on 60 vCPUs (AMD EPYC)."]}